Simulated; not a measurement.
{"formula": "FeTi2(PO4)3", "space_group": "R-3c", "property": "surface energy and work function", "of": {"face": "(1 0 -1 1)", "terminations": ["O, with O at 0.16 Å and O at 0.41 Å beneath it as cut", "Ti, with O at 0.29 Å beneath it as cut"]}, "method": {"name": "r²SCAN on a slab", "program": "dft", "known_error": "In our r²SCAN tests on four faces of Fe and Ni, work functions were 0.25 to 1.0 eV too low, and Fe's mean surface energy matched measurement; other magnets' are untested."}, "notes": ["The slab was started in the crystal's magnetic order, and no other was tried at the face.", "The surface stress is rough: in our test on one face of a metal, it went from 0.8 to 1.9 N/m with the mesh and the thickness.", "The moments are sizes, for each element's outermost atoms, however deep those lie. Each is within a sphere whose radius is about 0.4 of its atom's shortest bond, so a change in that bond at the face changes the value by that alone.", "The cut breaks 6.4 Ti–O (1.91 to 2.04 Å), 3.2 P–O (1.54 to 1.55 Å) and 1.6 Fe–O (2.14 Å) bonds per nm², for the two new faces together.", "The slab's two sides differ, so its energy and stress are their means, and any pair of numbers is in the order of the terminations.", "In r²SCAN+U (U = 2.5 eV on Fe and 1.4 eV on Ti) the crystal has a gap of 0.27 eV. Here it's relaxed and cut without the U, which our slabs keep only for closed shells, or for magnets with a clear gap. The slab's d or f electrons may still have settled in other orbitals than the crystal's, which isn't checked directly.", "The slab's atoms weren't shaken in DFT, so any distortion that orders the orbitals at the face may have been missed. In our tests with a U on six faces whose ions have a choice of orbitals, shaking lowered two surface energies, by 12 and 23%.", "The slab is bare and stoichiometric. A learned potential (PET-OMat) chose its cut and starting positions, from which r²SCAN relaxed it, with its middle held. A reconstruction may have been missed, and no other thickness was tried.", "The remaining notes are on the crystal's structure and ground state.", "r²SCAN can choose the wrong magnetic order, or give one to a crystal that really has none."], "caution": "Some of these results are doubtful; see the notes after them.", "structure": {"cell": {"a": 8.628, "c": 20.443}, "sites": [["Fe", "6b", 0, 0, 0], ["Ti", "12c", 0, 0, 0.1418], ["P", "18e", 0.2924, 0, 0.25], ["O", "36f", 0.0073, 0.1953, 0.3111], ["O", "36f", 0.0194, 0.1863, 0.9243]], "relaxed_in": "r²SCAN", "starting_structure": "a calculated one from the Materials Project", "slab": {"atoms": 144, "thickness_A": 14.0, "surface_cell": {"a": 8.63, "b": 14.56, "gamma": 90.0}}}, "values": {"mean_surface_energy_J_per_m2": 1.17, "work_function_eV": [6.93, 4.11], "mean_tensile_surface_stress_averaged_over_directions_N_per_m": 1.1, "outer_atoms_move_out_from_slab_middle_A": [{"O": -0.11}, {"Ti": -0.39}], "moment_within_spheres_of_topmost_atoms_μB": [{"Fe": 3.51, "Ti": 0.03}, {"Fe": 3.38, "Ti": 0.52}], "their_moment_within_spheres_in_the_crystal_μB": [{"Fe": 3.46, "Ti": 0.33}, {"Fe": 3.46, "Ti": 0.33}]}, "ground_state": {"method": "r²SCAN", "program": "dft", "energy_above_hull_meV_per_atom": 21, "magnetic_order": "ferrimagnetic", "kind_of_order_is_decided_in_this_method": false}, "notes_on_the_results": {"notes": ["Relaxing forms new P–O bonds of 1.60 Å in place of severed ones.", "It moves O atoms by up to 1.6 Å, so the values are of a face that has rearranged, and may no longer end as it was cut.", "Another cut of this face gives 1.06 J/m².", "The remaining notes are on the crystal's structure and ground state.", "The magnetic order is undecided, since the lowest states are too close to rank with confidence.", "A distortion to a lower symmetry strains the crystal by up to 0.5% and shifts atoms by up to 0.03 Å, which is averaged out in the structure that is given.", "Without a U, the gap in r²SCAN of a compound with moments on an open d shell can be several times too narrow."]}, "run_times": {"this_property": ["The learned potential PET-OMat, first guess at the structure, which DFT may not use (72 atoms): 29 s on 4 vCPUs (AMD EPYC).", "The learned potential PET-OMat, screening and relaxations of candidate slabs, 5 runs: from 10 s (at most 96 atoms) to 12 min (at most 198 atoms, 6 faces) on 16 vCPUs, summing to 26 min.", "r²SCAN relaxation in a fixed cell, 3 runs (spin-polarised, cell with vacuum): from 5.6 min (72 atoms, 25 k-points, 7 steps) to 20 min (144 atoms, 15 k-points, 10 steps) on 16 vCPUs (AMD EPYC), summing to 34 min.", "r²SCAN relaxation in a fixed cell, 2 runs (144 atoms, 15 k-points, spin-polarised, cell with vacuum): 22 min (14 steps) and 23 min (8 steps) on 32 vCPUs.", "r²SCAN single point (144 atoms, 35 k-points, spin-polarised, cell with vacuum): 9.0 min on 32 vCPUs (AMD EPYC).", "r²SCAN single point, 7 runs (spin-polarised): from 7.5 min (72 atoms, 294 k-points) to 28 min (144 atoms, 28 k-points, cell with vacuum) on 16 vCPUs (AMD EPYC), summing to 84 min.", "r²SCAN single point with band energies (144 atoms, 35 k-points, bands at 14 k-points, spin-polarised, cell with vacuum): 13 min on 32 vCPUs (AMD EPYC).", "r²SCAN single point with band energies (72 atoms, 49 k-points, bands at 20 k-points, spin-polarised, cell with vacuum): 7.0 min on 16 vCPUs (AMD EPYC).", "Together these used 76 vCPU-hours.", "These runs were for 5 cuts of its faces together."]}}